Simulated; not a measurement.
{"formula": "Zr4Pd2O", "space_group": "Fd-3m", "property": "surface energy and work function", "of": {"face": "(1 1 1)", "terminations": ["Zr3O, with Pd at 1.06 Å beneath it as cut", "Pd, with 3 Zr at 0.34 Å beneath it as cut"]}, "method": {"name": "r²SCAN on a slab", "program": "dft", "known_error": "In our r²SCAN tests on four faces of Fe and Ni, work functions were 0.25 to 1.0 eV too low, and Fe's mean surface energy matched measurement; other magnets' are untested."}, "notes": ["The slab was started in the crystal's magnetic order, and no other was tried at the face.", "The surface stress is rough: in our test on one face of a metal, it went from 0.8 to 1.9 N/m with the mesh and the thickness.", "The cut breaks 22.2 Zr–Pd (2.76 to 3.27 Å), 22.2 Zr–Zr (3.28 to 3.35 Å), 8.9 Pd–Pd (3.20 Å) and 4.4 Zr–O (2.32 Å) bonds per nm², for the two new faces together.", "The slab's two sides differ, so its energy and stress are their means, and any pair of numbers is in the order of the terminations.", "The slab is bare and stoichiometric. A learned potential (PET-OMat) chose its cut and starting positions, from which r²SCAN relaxed it, with its middle held. A reconstruction may have been missed, and no other thickness was tried."], "caution": "The crystal's structure or ground state is in some doubt; see the notes after the results.", "structure": {"origin_choice": 2, "cell": {"a": 12.502}, "sites": [["Zr", "16c", 0, 0, 0], ["Zr", "48f", 0.4435, 0.125, 0.125], ["Pd", "32e", 0.2156, 0.2156, 0.2156], ["O", "16d", 0.5, 0.5, 0.5]], "relaxed_in": "r²SCAN", "starting_structure": "a measured one from the Crystallography Open Database", "slab": {"atoms": 56, "thickness_A": 14.4, "surface_cell": {"a": 8.84, "b": 8.84, "gamma": 120.0}}}, "values": {"mean_surface_energy_J_per_m2": 1.85, "work_function_eV": [2.93, 3.7], "mean_tensile_surface_stress_averaged_over_directions_N_per_m": 1.6, "outer_atoms_move_out_from_slab_middle_A": [{"Zr": -0.17, "O": -0.44}, {"Pd": -0.13}]}, "ground_state": {"method": "r²SCAN", "program": "dft", "energy_above_hull_meV_per_atom": 3, "magnetic_order": "ferromagnetic", "kind_of_order_is_decided_in_this_method": false}, "notes_on_the_results": {"notes": ["Another cut of this face gives 1.82 J/m², as the mean of its two sides.", "The remaining notes are on the crystal's structure and ground state.", "The magnetic order is undecided, since the lowest states are too close to rank with confidence. DFT often gives a metal weak moments that the real one lacks, so this one's may not be real."]}, "run_times": {"this_property": ["The learned potential PET-OMat, first guess at the structure, which DFT may not use (28 atoms): 11 s on 4 vCPUs (Intel Xeon).", "The learned potential PET-OMat, screening and relaxations of candidate slabs, 3 runs (at most 96 atoms): from 67 s to 1.7 min (both of those: 1 face) on 16 vCPUs, summing to 4.1 min.", "r²SCAN relaxation in a fixed cell (56 atoms, 25 k-points, spin-polarised, cell with vacuum, 6 steps): 5.5 min on 16 vCPUs (AMD EPYC).", "r²SCAN relaxation in a fixed cell (56 atoms, 25 k-points, spin-polarised, cell with vacuum, 6 steps): 10 s on one H100 GPU.", "r²SCAN single point, 5 runs (spin-polarised): from 2.0 min (28 atoms, 441 k-points) to 4.3 min (28 atoms, 525 k-points) on 16 vCPUs, summing to 19 min.", "r²SCAN relaxation in a fixed cell, 4 runs (spin-polarised, cell with vacuum): from 7.3 min (56 atoms, 25 k-points, 7 steps) to 19 min (56 atoms, 25 k-points, 11 steps) on 16 vCPUs (AMD EPYC), summing to 54 min.", "r²SCAN single point, 4 runs (spin-polarised, cell with vacuum): from 5.3 min (56 atoms, 49 k-points) to 35 min (84 atoms, 35 k-points) on 16 vCPUs (AMD EPYC), summing to 60 min.", "Together these used 38 vCPU-hours and 10 s of an H100.", "These runs were for 6 cuts of its faces together."]}}